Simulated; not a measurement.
{"formula": "KBiS2", "space_group": "R-3m", "property": "point defect", "of": {"defect": "interstitial Bi"}, "method": {"name": "r²SCAN+rVV10 supercell at one k-point, searched from several starting structures in PBEsol, corrected for its size, and set against HSE06's band edges", "program": "VASP 6.6.1, with our DFT code for the band edges and the permittivity, and pydefect 0.10.1 for the correction"}, "notes": ["Charges from +5 to +1 were calculated, in a supercell of 48 atoms whose images lie 11.3 Å apart. There, at one mean-value k-point, away from Γ, VASP relaxed 29 defect structures with PBEsol, and then, with r²SCAN+rVV10, the best at each charge that the defect held. A relaxation stops, often at its first step in the second functional, once it is predicted to gain under 4 meV more in the first or 8 meV in the second, and that gain is counted. One that runs out of steps may have up to 50 meV left. The size correction (after Kumagai and Oba) uses a static permittivity of 8 to 60 by axis.", "Each charge's spin was chosen at a k-point that splits degenerate levels, and in PBEsol unless another came close there, so a higher one may be the true one.", "The remaining notes are on the crystal's structure and ground state.", "Without spin–orbit coupling, the gap in r²SCAN+rVV10 of a compound of Pb, Bi or Po can be far wider than the real one, as it is in PbTe and Bi₂Te₃.", "With spin–orbit coupling a gap in r²SCAN+rVV10 is usually too narrow, so it needn't be nearer the real one than the gap without."], "caution": "Some of these results are doubtful; see the notes after them.", "values": {"host_band_gap_eV": 2.14, "stable_charges": [3, 1], "further_charges_may_be_stable": true, "transition_levels": [{"charges": "+3/+1", "above_valence_band_eV": 1.06, "below_conduction_band_eV": 1.08}], "formation_energy_with_fermi_level_at_valence_band_top_eV": {"+5": -0.72, "+4": -0.77, "+3": -1.11, "+1": 1.02}, "formation_energy_with_fermi_level_in_mid_gap_eV": 2.09, "growth_for_these_energies": {"favours_the_defect": "most", "chemical_potentials_from_elements_at_0_K_eV": {"Bi": 0.0}, "in_equilibrium_with": ["elemental Bi"]}, "opposite_growth": {"chemical_potentials_from_elements_at_0_K_eV": {"Bi": -1.33}, "in_equilibrium_with": ["solid K₂S₅ from the Materials Project", "solid K₂S₃ from the Materials Project"], "adds_to_formation_energy_eV": 1.33}}, "structure": {"cell": {"a": 4.105, "c": 22.032}, "sites": [["K", "3a", 0, 0, 0], ["Bi", "3b", 0, 0, 0.5], ["S", "6c", 0, 0, 0.2382]], "relaxed_in": "r²SCAN+rVV10", "starting_structure": "a measured one from the Crystallography Open Database"}, "ground_state": {"method": "r²SCAN+rVV10", "program": "our DFT code", "energy_above_hull_meV_per_atom": 0, "magnetic_order": "none"}, "notes_on_the_results": {"notes": ["Aligned by the mean electrostatic potential, HSE06's valence-band top lies 0.27 eV below r²SCAN+rVV10's, and its conduction-band bottom 0.09 eV above r²SCAN+rVV10's, whose gap is 1.78 eV with the supercell's settings. These values leave out spin–orbit coupling, which narrows the ground state's gap by 0.55 eV. Unless it is said below, a deep level stays put while those edges move, so its depth changes by that edge's shift.", "The level (+3/+1) takes more than one electron at once (negative U), and there the charge +2 lies 0.33 eV higher with its electron self-trapped (and its self-interaction taken out).", "At a charge of +3, it has 3 S at 2.61 to 2.65 Å, and one K atom has moved 2.8 Å away from it. At a charge of +1, it has 3 S at 2.67 Å and 1 Bi at 2.94 Å, and one Bi atom has moved 1.5 Å away from it.", "At a charge of +5 it or the atoms near it can rearrange, but the best such structure that was found misses being stable by 0.39 eV where it comes nearest: it has 4 S at 2.47 Å.", "The following capture's numbers are only for information, and aren't settled, since one of its two states is never stable. At a charge of +2 the defect can capture a hole from the valence-band top, which frees 1.39 eV. Its luminescence isn't settled, since the defect has no clear centre, which the size correction needs for a change of charge with the atoms held, so these numbers are only for information. The atoms then move, and give 0.73 eV to phonons, so the emission peaks at 0.66 eV. Of that relaxation, 0.14 eV is the correction for the cell's size, mostly for the ions' polarisation beyond it. The motion and its forces are only those within the cell. By the forces that set off that motion, the phonons' mean energy is 17 meV, and so the Huang–Rhys factor is 42. That makes the band 0.26 eV wide at half its height in the cold, and 0.47 eV at 300 K. The two states' parabolas cross 0.15 eV up, which is the classical barrier to capture without light. Any error in HSE06's gap passes into these energies. This capture is at the level (+3/+2), 1.39 eV above the valence-band top and 0.75 eV below the conduction-band bottom. That isn't among the levels above, since the state at a charge of +2 misses being stable by 0.33 eV where it comes nearest. In that state the electron traps itself. 47% of its orbital is on one Bi, with 20% in all on three S nearby. The Bi's 3 bonds to S, of 2.61 to 2.65 Å, change by between −0.01 and +0.21 Å. The Bi moves 0.49 Å relative to those neighbours. Stiff modes rule the phonons' mean energy, so the Huang–Rhys factor is a lower bound. In our tests in GaN, this method's emission peaks were 0.15 to 0.9 eV too low.", "No run was made at a negative charge, since the search stops where PBEsol shows no level of the defect's own for more electrons, so such a state isn't ruled out. At charges of +5, +3 and +1, seven of the structures began with this Bi exchanged with a nearby K. Low-lying results were relaxed at neighbouring charges too. The promising ones were relaxed with r²SCAN+rVV10 too, and were to count only where they lay over 0.05 eV below the best other structure. In VASP's runs with r²SCAN+rVV10, those led to a lower structure than the rest of the search did, by 0.21 eV at +3. At +3 this Bi has taken the place of one K, and lies 0.43 Å from that site. So the defect is there really Bi on K's site, with an interstitial K 3.19 Å away. At +3 that K has 4 S at 2.84 to 2.94 Å, 2 K at 2.89 Å and 2 Bi at 3.19 to 3.22 Å. No barrier between the forms was calculated, so a higher one may persist, with other levels. Not every stable charge has that form, and a level between two forms holds only in equilibrium, since the atoms have to change places. The distortions that might trap a carrier at +3 were sought only on the Bi and the atoms nearest it, which needn't include the displaced K. Once this Bi has the site of one K, and that atom lies about 4.5 Å away or more, the two are taken as separate defects, and aren't counted here. In PBEsol such a pair lies below the structure that is counted, by about 0.2 eV at +3, with the K 4.9 Å away. So there, and perhaps at other charges, the defect is only metastable. Once it has parted, its energies, levels and stable charges would be those two defects', and not these.", "Where this defect's charge is +3, an atom has left its site, or a carrier lies some way off, so the defect has no clear centre. The size correction's point charge is then put at whichever of several places, among the defect's parts, makes the correction largest. One point charge describes so extended a defect only roughly, so that energy and its levels are less sure.", "No charge more negative than +1 was calculated. The defect may rearrange again to take more carriers, so which of those are stable isn't known.", "These numbers aren't settled, and are only for information. With the Fermi level at the valence-band top, the formation energy came out at 3.15 eV at a charge of 0. Counted from the valence-band top, the runs put the level (+1/0) at 2.13 eV.", "With the Fermi level at the valence-band top, the formation energy is 0.29 eV at a charge of +2. By these runs that charge is never stable.", "With the Fermi level less than 0.37 eV above the valence-band top its energy is below zero, so it would form until it had pushed the Fermi level back.", "The size correction reaches 2.8 eV, so the energy at a charge of +5 and +4 is less sure. Only its likeliest places were calculated, so a lower one may have been missed. Only the nearest neighbours are listed, so longer bonds may be left out.", "The remaining notes are on the crystal's structure and ground state.", "Learned potentials relaxed some other structures of this formula and put them higher, and DFT didn't calculate them, so one may still be lower."], "on_the_method": {"known_error": "This sort of defect wasn't checked systematically, but donors' levels deeper than 0.1 eV were 0.4 eV from measured ones on average, and anion vacancies' 0.6 eV; formation energies were 0.5 eV off for Schottky and Frenkel pairs, nearly all in halides, and a like calculation of neutral oxygen vacancies was 0.8 eV off."}}, "run_times": {"this_property": ["Our DFT code, r²SCAN single point, 2 runs (4 atoms): 4 s (100 k-points) and 6 s (392 k-points) on 4 vCPUs (AMD EPYC).", "Our DFT code, r²SCAN single point with band energies, 4 runs (4 atoms, 100 k-points): from 4 s (bands at 15 k-points) to 7 s (bands at 69 k-points) on 4 vCPUs (AMD EPYC), summing to 22 s.", "Our DFT code, HSE06 single point with band energies (4 atoms, 100 k-points, bands at 5 k-points): 34 s on 16 vCPUs (AMD EPYC).", "Our DFT code, r²SCAN single point with band energies (4 atoms, 196 k-points, bands at 4 k-points): 7 s on 4 vCPUs (AMD EPYC).", "Our DFT code, r²SCAN DFPT Γ-point phonons, permittivity and Born charges with their ground state (4 atoms, 196 k-points, further k-points of its own for the field's response): 22 s on 4 vCPUs (AMD EPYC).", "Our DFT code, r²SCAN DFPT Γ-point phonons with their ground state (4 atoms, 578 k-points): 13 s on 16 vCPUs (AMD EPYC).", "pydefect, finite-size charge corrections, 42 runs: 2 to 9 s each on 4 vCPUs, summing to 2.2 min.", "Its runs, timed or not, include those on the perfect crystal, and any on an element, but not those behind its hull of competing phases."]}}